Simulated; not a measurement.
{"formula": "RhPtZnGa", "space_group": "F-43m", "property": "optical response and colour of a metal", "method": {"name": "r²SCAN", "program": "dft", "known_error": "In our tests on 21 metals, its reflectance near 633 nm missed the measured one by 4 percentage points in the median, but by 19 to 28 in copper, TiN and AuAl₂, and in an earlier test by 38 in VN."}, "notes": ["The spectrum is that of independent particles, without local fields or spin–orbit coupling. The free electrons' damping isn't calculated, but taken as 0.1 eV. The transitions between bands are smeared by 0.1 eV, and their lifetimes, which would smooth peaks and dips, are left out.", "A reflectance is a flat surface's at normal incidence, and the colour is that of its mirror reflection in daylight. They and ε are means over polarisations. The film is free-standing and has that mean ε, and the sunlight is AM1.5G. The sphere is far smaller than the wavelength, and a value for a range is a mean over photon energy. The dip is the lowest clear local minimum from 390 to 750 nm, and its place is only rough.", "The lowest plasmon is taken as the first energy at which ε₁ rises through zero with an ε₂ under 2, or under 5 if that zero is sharp. The strongest peak of energy loss can lie far higher. Over 8 eV ε₁ often grazes zero, so the plasmon can be many eV wide, and another zero could have counted. Its energy hasn't been tested against measurement."], "values": {"unscreened_plasma_energy_of_free_electrons_eV": 5.71, "lowest_plasmon_eV": 19.03, "interband_onset_eV": null, "reflectance_percent": {"450 nm": 36, "550 nm": 46, "633 nm": 51, "650 nm": 51}, "permittivity_at_633_nm": {"ε1": -1.2, "ε2": 15}, "dip_in_reflectance": {"wavelength_nm": 430, "reflectance_percent": 33}, "interband_ε2": {"0.5 eV": 21, "0.75 eV": 23, "1 eV": 19, "1.25 eV": 17, "1.5 eV": 16, "2 eV": 14, "3 eV": 10, "5 eV": 5.5}, "plasmonic_quality_−ε1/ε2_at_633_nm": 0.08, "colour_CIELAB": {"L*": 74, "a*": -3, "b*": 10, "C*": 11}, "sunlight_absorbed_by_an_opaque_piece_percent": 44, "daylight_through_a_10_nm_film_percent": 33, "absorption_of_a_small_sphere_in_water_um2_per_um3": {"400 to 700 nm": 19, "700 to 1350 nm": 7.6}, "mean_interband_ε2_from_800_to_2500_nm": 20}, "structure": {"cell": {"a": 6.049}, "sites": [["Rh", "4a", 0, 0, 0], ["Pt", "4b", 0.5, 0.5, 0.5], ["Zn", "4c", 0.25, 0.25, 0.25], ["Ga", "4d", 0.75, 0.75, 0.75]], "relaxed_in": "r²SCAN", "starting_structure": "a calculated one from the Alexandria database"}, "ground_state": {"method": "r²SCAN", "program": "dft", "energy_above_hull_meV_per_atom": 53, "magnetic_order": "none"}, "notes_on_the_results": {"notes": ["The mean ε₁ first rises through zero at 2.12 eV, but with an ε₂ of 13 that is too damped to count as a plasmon. The lowest zero that is sharp, or has little loss, is the plasmon at 19.03 eV.", "Up to 8 eV, the mean ε₂ of the transitions between bands has local peaks of 25 at 0.7 eV, 13 at 3.2 eV, 9.9 at 6.0 eV and 9.4 at 7.2 eV. It is already over 1 at 0.3 eV, the lowest energy that is looked at, so no onset is given. A clear window, in which it stays under 1 just above the plasmon, is looked for only where the plasmon lies under 5 eV.", "Between 0.5 and 5 eV, a small sphere of it in water absorbs with its most prominent peak at 4.72 eV, where its cross-section for each volume is 59 μm² per μm³ and ε is 0.18 + 6.4i. The sphere's plasmon needs ε₁ near −3.5 and a small ε₂."]}, "run_times": {"this_property": ["r²SCAN single point with independent-particle optics (4 atoms, 10×10×10 k-mesh, 60 bands, k·p interpolation between the k-points): 34 s on 4 vCPUs (Intel Xeon)."]}}